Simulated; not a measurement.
{"material": "amorphous Si₆₆La₂₉Sr₅ oxide", "family": "silicate glasses and oxynitrides", "design": {"base": "Si", "second": "Sr", "second_percent": 5, "third": "La", "third_percent": 29, "fourth": null, "fourth_percent": 0, "nitrogen": 0}, "nominal_atomic_percent": {"La": 10.34, "O": 64.35, "Si": 23.53, "Sr": 1.78}, "method": "The learned potential PET-MAD-S 1.6 cooled 6 melts of about 98 atoms (starting temperature 3900 to 4300 K) at 86 to 94 K/ps, with its pressure corrected to DFT's, to 45% of their starting temperature, and then to 300 K in a few ps. r²SCAN+rVV10 then relaxed each glass's atoms and volume at 0 K. Springs kept the hot anions from pairing. So fast a quench leaves more disorder than a real glass has, and the composition may really crystallise or unmix. VASP then calculated the cells in r²SCAN+rVV10 at one k-point, without spin. A cell counts as relaxed if no force is over 0.15 eV/Å. A learned potential proposes how the ions follow a strain or a field, and directions in which it slides are pinned. That can leave one cell's modulus a fifth too high. The moduli are Voigt's averages, an upper bound. Neighbours are counted within 1.32 times the cation's usual distance to its three nearest anions, and their means are over the cations. The mean bond length averages each kind of bond's median. The formation energy is from the elements' crystals and molecules, whose runs had their own cutoff and k-meshes, with no correction. ε∞ and the Born charges are plain r²SCAN's. The spectrum is VASP's r²SCAN+U, with a U of 3 eV on La's 4f shell, in Dudarev's form. It is of independent electrons on a 2×2×2 mesh, with the empty bands raised by HSE06's shift from r²SCAN+U's levels. Tauc's line is fitted where α is 30,000 to 200,000 per cm, and no gap is given where it ends well below the cells' lowest transitions. The index is at 633 nm, from ε∞ in a finite field, with that spectrum's dispersion.", "check_against_measurements": {"summary": "Against measurements on dense films and bulk glasses of oxides and oxynitrides, this method's mean error, and its root-mean-square error in a change, were: density 1% low and 5% (45 cases); Young's modulus 18% low and 21% (29 cases); index 1% high and 3% (34 cases); dielectric constant κ 3% low and 37% (76 cases); Tauc gap 13% low and 23% (31 cases, and 1 with no value). Over amorphous materials of all sorts, they were 1% high and 2% for 50 bond lengths, and 1% high and 13% for 53 coordination numbers. No formation energy or thermal conductivity was compared. Those cases had no U on La, so the Tauc gap and the index with it haven't been compared with measurements.", "properties": {"density": {"bar": "met", "least_change_taken_as_resolved": "12%"}, "Young's modulus": {"bar": "missed, with an error in a change of 21% (23% among films), against a bar of 11% and 64% for predicting no change", "least_change_taken_as_resolved": "26%"}, "refractive index": {"bar": "missed, with an error in a change of 4.1% among films, against a bar of 3.5% and 19% for predicting no change", "least_change_taken_as_resolved": "7%"}, "dielectric constant κ": {"bar": "missed, with an error in a change of 37% (45% among films), against a bar of 15% and 90% for predicting no change", "least_change_taken_as_resolved": "45%"}, "Tauc gap": {"bar": "missed, with an error in a change of 23%, against a bar of 9% and 39% for predicting no change", "least_change_taken_as_resolved": "26%"}, "mean bond length": {"bar": "missed, with an error in a change of 2.7% among films, against a bar of 2% and 22% for predicting no change", "least_change_taken_as_resolved": "4%"}, "mean coordination number": {"bar": "missed, with an error in a change of 13% (15% among films), against a bar of 10% and 69% for predicting no change", "least_change_taken_as_resolved": "17%"}}}, "density_g_per_cm3": {"mean": 3.847, "standard_error": 0.028, "cells": 6}, "youngs_modulus_gpa": {"mean": 73.167, "standard_error": 2.47, "cells": 6}, "refractive_index": {"mean": 1.7, "standard_error": 0.006, "cells": 4}, "static_dielectric_constant": {"mean": 10.303, "standard_error": 0.396, "cells": 4}, "tauc_gap_ev": {"mean": 6.299, "standard_error": 0.039, "cells": 4}, "mean_coordination": {"mean": 5.029, "standard_error": 0.027, "cells": 6}, "mean_bond_length_angstrom": {"mean": 2.052, "standard_error": 0.007, "cells": 6}, "formation_energy_ev_per_atom": {"mean": -3.247, "standard_error": 0.002, "cells": 6}, "reuss_lower_bound_on_youngs_modulus_gpa": 59.259, "neighbours": {"La": {"O": {"number": 6.983, "median_distance_angstrom": 2.506}}, "O": {"La": {"number": 1.111, "median_distance_angstrom": 2.506}, "Si": {"number": 1.472, "median_distance_angstrom": 1.63}, "Sr": {"number": 0.204, "median_distance_angstrom": 2.625}}, "Si": {"O": {"number": 4.022, "median_distance_angstrom": 1.63}}, "Sr": {"O": {"number": 7.0, "median_distance_angstrom": 2.625}}}, "spectrum": {"note": "Near and below the gap it includes the defect states that so fast a quench leaves.", "photon_energy_ev": [5.3, 5.8, 6.3, 6.8, 7.3, 7.8, 8.3, 8.8, 9.3], "epsilon_2": [0.0, 0.001, 0.033, 0.159, 0.387, 0.958, 1.771, 2.276, 2.625]}, "notes_on_the_results": {"remarks": ["HSE06's highest filled and lowest empty levels at Γ, which may be a defect's, lie 5.81, 5.90, 5.74, 5.82 eV apart in the cells. It puts the six levels on each side of the gap 1.18 eV further apart, on average, than r²SCAN+U does.", "Tauc's line is fitted to the cells' mean r²SCAN+U spectrum of independent electrons, raised by that much, where α is 30,000 to 200,000 cm⁻¹. α first reaches 10,000 cm⁻¹ at 6.55 eV and 100,000 cm⁻¹ at 7.50 eV.", "The cells' own indices are 1.693, 1.697, 1.717, 1.694, and those cells' mean density is 3.865 g/cm³."]}, "run_times": ["melt and quench on the learned potential PET-MAD-S 1.6 (with VASP's single points, to correct its pressure), 6 runs (96 to 98 atoms): 2,840 to 5,039 s each on 4 vCPUs (Intel Xeon).", "r²SCAN+rVV10 relaxation in VASP, 6 runs (96 to 98 atoms): 412 to 1,825 s each on 16 vCPUs (AMD EPYC, Intel Xeon).", "r²SCAN response to a field in VASP, 4 runs (96 to 98 atoms): 1,214 to 3,064 s each on 16 vCPUs (AMD EPYC, Intel Xeon).", "r²SCAN response to a field in VASP (again, by damped steps, as the Born charges had missed their sum rule) (98 atoms): 2,346 s on 16 vCPUs (AMD EPYC).", "r²SCAN+rVV10 force constants in VASP, 4 runs (96 to 98 atoms): 666 to 1,267 s each on 16 vCPUs (AMD EPYC).", "r²SCAN+rVV10 elastic constants in VASP, 6 runs (96 to 98 atoms): 1,026 to 1,507 s each on 16 vCPUs (AMD EPYC, Intel Xeon).", "HSE06 levels in VASP, 4 runs (96 to 98 atoms): 224 to 400 s each on 16 vCPUs (AMD EPYC, Intel Xeon).", "r²SCAN+U levels in VASP, 4 runs (96 to 98 atoms): 146 to 348 s each on 4 vCPUs (AMD EPYC, Intel Xeon).", "r²SCAN+U optical spectrum in VASP, 4 runs (96 to 98 atoms): 753 to 945 s each on 16 vCPUs (AMD EPYC, Intel Xeon)."]}